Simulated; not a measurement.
{"material": "Mo₀.₇₅W₀.₂₅Se₂ on ZrSSe", "family": "stacked monolayers of transition-metal dichalcogenides", "design": {"first": "ZrSSe", "second": "Mo0.75W0.25Se2"}, "what": "The band offsets of one monolayer on another. The barrier for an electron is the second sheet's conduction edge less the first's, and for a hole the first's valence edge less the second's. Where a sheet's two faces are of different elements, the one named last faces the other sheet. A polar sheet's free structure may be given either way up. No sheet's stability was tested. Structures are Cartesian, in Å.", "method": "Each free sheet is relaxed in r²SCAN+rVV10 within its structure type, after a rough relaxation in PBEsol. Its band edges against the vacuum are HSE06's, with r²SCAN's shift by spin–orbit coupling. A slightly strained common cell, relaxed in r²SCAN+rVV10, adds the dipole that joining makes. It stands for a twisted or incommensurate stack, on which the spacing and binding depend. The sheets' mixing of states and screening of each other are left out, as are excitons, and an alloy is one ordered cell. All is in VASP, without spin polarisation.", "check_against_measurements": {"summary": "Five measured barriers for electrons, all between dichalcogenides of Mo, W or Pt, were missed by 0.07 eV on average, and the difference between two that share a sheet by 0.13 eV, against 0.29 for predicting no change. Three are differences of excitons' energies that neglect their binding, so are probably too small (Baranowski 2017, Catanzaro 2023, Zhao 2024), one is converted from a valence offset (Li 2021, with Goryca 2019's gaps), and the only one from tunnelling spectra was missed by 0.26 eV (Zhang 2025). No polar sheet, no sheet of Zr, Hf or Pd, and no gap or binding energy was checked.", "properties": {"barrier for electrons": {"bar": "missed, with only five measured junctions and four independent changes, where it asks for six of each (their error in a change was 0.13 eV, against 0.29 for predicting none)", "least_change_taken_as_resolved": "0.3 eV"}}, "failed": {"barrier for holes": "an error in a change of 1.12 eV, against a bar of 0.35 and 1.07 for predicting no change, mostly through three doubtful measurements among nine"}}, "first": {"name": "ZrSSe", "formula": "ZrSeS", "structure_type": "octahedra, like CdI₂", "edges_against_the_facing_vacuum_eV": {"r2SCAN": {"valence": -6.253, "conduction": -5.174}, "HSE06": {"valence": -6.505, "conduction": -5.016}, "HSE06_with_spin_orbit_shift": {"valence": -6.389, "conduction": -5.012}}, "edges_in_this_cell's_zone": ["Γ", "M"], "gap_eV": 1.376, "least_direct_gap_eV": 1.981, "vacuum_rise_from_far_to_facing_side_eV": 0.084, "before_relaxing": {"symbols": ["S", "Zr", "Se"], "cell": [[3.6751, 0.0, 0.0], [-1.83755, 3.18273, 0.0], [0.0, 0.0, 17.151943]], "positions": [[-0.0, 2.12182, 7.0], [0.0, 0.0, 8.450097], [1.83755, 1.06091, 10.151943]]}, "relaxed": {"symbols": ["S", "Zr", "Se"], "cell": [[3.73564, 0.0, 0.0], [-1.86782, 3.235159, 0.0], [0.0, 0.0, 17.006284]], "positions": [[-0.0, 2.156773, 7.0], [-0.0, 0.0, 8.38677], [1.86782, 1.078386, 10.006284]]}}, "second": {"name": "Mo0.75W0.25Se2", "formula": "Mo3WSe8", "structure_type": "trigonal prisms, with the metals ordered in a 2×2 cell", "edges_against_the_facing_vacuum_eV": {"r2SCAN": {"valence": -5.492, "conduction": -3.923}, "HSE06": {"valence": -5.688, "conduction": -3.773}, "HSE06_with_spin_orbit_shift": {"valence": -5.556, "conduction": -3.78}}, "edges_in_this_cell's_zone": ["K", "K"], "gap_eV": 1.776, "least_direct_gap_eV": 1.776, "vacuum_rise_from_far_to_facing_side_eV": -0.0, "before_relaxing": {"symbols": ["Se", "Mo", "Se", "Se", "Mo", "Se", "Se", "Mo", "Se", "Se", "W", "Se"], "cell": [[6.7072, 0.0, 0.0], [-3.3536, 5.808606, 0.0], [0.0, 0.0, 17.349461]], "positions": [[-0.0, 1.936202, 7.0], [0.0, 0.0, 8.674731], [-0.0, 1.936202, 10.349461], [-1.6768, 4.840505, 7.0], [-1.6768, 2.904303, 8.674731], [-1.6768, 4.840505, 10.349461], [3.3536, 1.936202, 7.0], [3.3536, 0.0, 8.674731], [3.3536, 1.936202, 10.349461], [1.6768, 4.840505, 7.0], [1.6768, 2.904303, 8.674731], [1.6768, 4.840505, 10.349461]]}, "relaxed": {"symbols": ["Se", "Mo", "Se", "Se", "Mo", "Se", "Se", "Mo", "Se", "Se", "W", "Se"], "cell": [[6.615529, 0.0, 0.0], [-3.307764, 5.729216, 0.0], [0.0, 0.0, 17.323961]], "positions": [[0.001049, 1.910344, 7.00189], [-3.303195, 5.726578, 8.661981], [0.001049, 1.910344, 10.322072], [-1.653882, 4.774347, 7.0], [-1.653882, 2.869885, 8.661981], [-1.653882, 4.774347, 10.323961], [3.306716, 1.910344, 7.00189], [-0.00457, 5.726578, 8.661981], [3.306716, 1.910344, 10.322072], [1.653882, 4.773136, 7.00189], [1.653882, 2.864608, 8.661981], [1.653882, 4.773136, 10.322072]]}}, "alignment": "type II, with electrons in ZrSSe and holes in Mo₀.₇₅W₀.₂₅Se₂, 0.64 eV apart", "barriers_from_first_into_second_eV": {"electron": 1.137, "hole": -0.737}, "stack": {"principal_strains": [[-0.0088, -0.0088], [0.009, 0.009]], "spacing_A": 3.474, "rigid_binding_meV_per_A2": 15.7, "rise_of_second_sheet_by_the_dipole_eV": -0.095, "before_relaxing": {"symbols": ["S", "Zr", "Se", "S", "Zr", "Se", "S", "Zr", "Se", "S", "Zr", "Se", "S", "Zr", "Se", "S", "Zr", "Se", "S", "Zr", "Se", "S", "Zr", "Se", "S", "Zr", "Se", "S", "Zr", "Se", "S", "Zr", "Se", "S", "Zr", "Se", "S", "Zr", "Se", "Se", "Mo", "Se", "Se", "Mo", "Se", "Se", "Mo", "Se", "Se", "W", "Se", "Se", "Mo", "Se", "Se", "Mo", "Se", "Se", "Mo", "Se", "Se", "W", "Se", "Se", "Mo", "Se", "Se", "Mo", "Se", "Se", "Mo", "Se", "Se", "W", "Se", "Se", "Mo", "Se", "Se", "Mo", "Se", "Se", "Mo", "Se", "Se", "W", "Se"], "cell": [[13.35058, 0.0, 0.0], [-6.67529, 11.561942, 0.0], [0.0, 0.0, 23.606245]], "positions": [[-1.540451, 9.190261, 7.0], [-3.080903, 10.672561, 8.38677], [-3.594387, 8.597341, 10.006284], [2.053936, 8.300881, 7.0], [0.513484, 9.783181, 8.38677], [-0.0, 7.707961, 10.006284], [5.648322, 7.411501, 7.0], [4.107871, 8.893801, 8.38677], [3.594387, 6.818581, 10.006284], [9.242709, 6.522121, 7.0], [7.702258, 8.004421, 8.38677], [7.188773, 5.929201, 10.006284], [-0.513484, 5.632741, 7.0], [-2.053935, 7.115041, 8.38677], [-2.567419, 5.039821, 10.006284], [3.080903, 4.74336, 7.0], [1.540452, 6.225661, 8.38677], [1.026967, 4.150441, 10.006284], [6.67529, 3.85398, 7.0], [5.134838, 5.336281, 8.38677], [4.621354, 3.261061, 10.006284], [10.269677, 2.9646, 7.0], [8.729225, 4.446901, 8.38677], [8.215741, 2.371681, 10.006284], [0.513484, 2.07522, 7.0], [-1.026968, 3.55752, 8.38677], [11.810128, 1.4823, 10.006284], [4.107871, 1.18584, 7.0], [2.567419, 2.66814, 8.38677], [2.053935, 0.59292, 10.006284], [7.702258, 0.29646, 7.0], [6.161806, 1.77876, 8.38677], [-1.026968, 11.265482, 10.006284], [4.621355, 10.969021, 7.0], [9.756193, 0.88938, 8.38677], [2.567419, 10.376102, 10.006284], [-5.134838, 10.079641, 7.0], [0.0, 0.0, 8.38677], [6.161806, 9.486721, 10.006284], [-1.358823, 4.986254, 16.604355], [3.643035, 5.948309, 14.944264], [-1.358823, 4.986254, 13.284173], [1.978823, 4.987476, 16.606245], [0.314611, 5.948308, 14.944264], [1.978823, 4.987476, 13.282284], [10.323993, 2.097601, 16.604355], [1.978823, 3.06581, 14.944264], [10.323993, 2.097601, 13.284173], [0.308942, 2.097602, 16.604355], [-1.358822, 3.060486, 14.944264], [0.308942, 2.097602, 13.284173], [5.316467, 4.986254, 16.604355], [10.318324, 5.948309, 14.944264], [5.316467, 4.986254, 13.284173], [8.654113, 4.987476, 16.606245], [6.989901, 5.948308, 14.944264], [8.654113, 4.987476, 13.282284], [3.648703, 2.097601, 16.604355], [8.654113, 3.06581, 14.944264], [3.648703, 2.097601, 13.284173], [6.984232, 2.097602, 16.604355], [5.316468, 3.060486, 14.944264], [6.984232, 2.097602, 13.284173], [-4.696467, 10.767224, 16.604355], [0.30539, 11.72928, 14.944264], [-4.696467, 10.767224, 13.284173], [-1.358822, 10.768446, 16.606245], [-3.023033, 11.729279, 14.944264], [-1.358822, 10.768446, 13.282284], [6.986348, 7.878572, 16.604355], [-1.358822, 8.846781, 14.944264], [6.986348, 7.878572, 13.284173], [-3.028702, 7.878572, 16.604355], [-4.696467, 8.841457, 14.944264], [-3.028702, 7.878572, 13.284173], [1.978822, 10.767224, 16.604355], [6.98068, 11.72928, 14.944264], [1.978822, 10.767224, 13.284173], [5.316468, 10.768446, 16.606245], [3.652256, 11.729279, 14.944264], [5.316468, 10.768446, 13.282284], [0.311058, 7.878572, 16.604355], [5.316468, 8.846781, 14.944264], [0.311058, 7.878572, 13.284173], [3.646587, 7.878572, 16.604355], [1.978823, 8.841457, 14.944264], [3.646587, 7.878572, 13.284173]]}, "relaxed": {"symbols": ["S", "Zr", "Se", "S", "Zr", "Se", "S", "Zr", "Se", "S", "Zr", "Se", "S", "Zr", "Se", "S", "Zr", "Se", "S", "Zr", "Se", "S", "Zr", "Se", "S", "Zr", "Se", "S", "Zr", "Se", "S", "Zr", "Se", "S", "Zr", "Se", "S", "Zr", "Se", "Se", "Mo", "Se", "Se", "Mo", "Se", "Se", "Mo", "Se", "Se", "W", "Se", "Se", "Mo", "Se", "Se", "Mo", "Se", "Se", "Mo", "Se", "Se", "W", "Se", "Se", "Mo", "Se", "Se", "Mo", "Se", "Se", "Mo", "Se", "Se", "W", "Se", "Se", "Mo", "Se", "Se", "Mo", "Se", "Se", "Mo", "Se", "Se", "W", "Se"], "cell": [[13.35058, 0.0, 0.0], [-6.67529, 11.561942, 0.0], [0.0, 0.0, 23.809072]], "positions": [[-1.540295, 9.18918, 7.000781], [-3.080627, 10.671949, 8.402395], [-3.597214, 8.600923, 10.030085], [2.052614, 8.300651, 7.000784], [0.512522, 9.782888, 8.402073], [-0.002227, 7.706818, 10.024204], [5.649105, 7.411073, 7.001237], [4.107703, 8.894128, 8.402122], [3.593568, 6.813768, 10.031566], [9.24238, 6.522615, 7.000455], [7.703067, 8.003659, 8.40175], [7.187872, 5.929201, 10.036242], [-0.513148, 5.633236, 7.000697], [-2.052862, 7.114032, 8.401897], [-2.571052, 5.041062, 10.033063], [3.079919, 4.742861, 7.0005], [1.540846, 6.226814, 8.402023], [1.024432, 4.148307, 10.03369], [6.675371, 3.854057, 7.0], [5.135005, 5.336009, 8.401384], [4.622832, 3.261734, 10.035193], [10.269588, 2.9639, 7.001167], [8.728486, 4.446783, 8.401462], [8.218647, 2.372842, 10.033575], [0.513226, 2.074989, 7.000568], [-1.026832, 3.557906, 8.402631], [11.810897, 1.481664, 10.035765], [4.107494, 1.187487, 7.001342], [2.567332, 2.668821, 8.402479], [2.054235, 0.595477, 10.034401], [7.703327, 0.296395, 7.000522], [6.161518, 1.779235, 8.401717], [-1.023867, 11.268515, 10.026588], [4.6223, 10.969099, 7.000597], [9.754931, 0.889459, 8.402489], [2.571092, 10.373754, 10.027874], [-5.135185, 10.080429, 7.000617], [3e-06, 4.5e-05, 8.401882], [6.162316, 9.485638, 10.034878], [-1.358914, 4.98527, 16.805836], [3.643091, 5.948825, 15.156207], [-1.354761, 4.98527, 13.507182], [1.978509, 4.987252, 16.80834], [0.316262, 5.94775, 15.157853], [1.98188, 4.989834, 13.50407], [10.325222, 2.098356, 16.805494], [1.978884, 3.066496, 15.154908], [10.32287, 2.099397, 13.503947], [0.308221, 2.097617, 16.805328], [-1.358458, 3.060238, 15.154484], [0.3088, 2.098552, 13.502283], [5.316283, 4.985496, 16.805548], [-3.03249, 5.946543, 15.156517], [5.317415, 4.986027, 13.503334], [8.653678, 4.987256, 16.808143], [6.990709, 5.947928, 15.1553], [8.654315, 4.986297, 13.500845], [3.649738, 2.098297, 16.805582], [8.653522, 3.066307, 15.155611], [3.648852, 2.096753, 13.504495], [6.983402, 2.097748, 16.805906], [5.315549, 3.06099, 15.155384], [6.979583, 2.098016, 13.506566], [-4.696822, 10.766384, 16.805637], [6.978597, 0.167411, 15.158434], [-4.696089, 10.762557, 13.505474], [-1.359436, 10.768304, 16.809072], [3.651699, 0.166735, 15.156852], [-1.360992, 10.765372, 13.511601], [6.987545, 7.879287, 16.805548], [-1.358845, 8.846534, 15.159594], [6.988005, 7.878075, 13.503286], [-3.029435, 7.878521, 16.806212], [-4.696196, 8.840719, 15.155766], [-3.027417, 7.875548, 13.510305], [1.978661, 10.766555, 16.80647], [0.304543, 0.16701, 15.154438], [1.976038, 10.768379, 13.512776], [5.31608, 10.768452, 16.808093], [10.327878, 0.167977, 15.156254], [5.314666, 10.769777, 13.501695], [0.312324, 7.879202, 16.806776], [5.317231, 8.848247, 15.155833], [0.314317, 7.879994, 13.515876], [3.646042, 7.878716, 16.806146], [1.979643, 8.842614, 15.158711], [3.646225, 7.883241, 13.508451]]}}, "run_times": ["r²SCAN+rVV10 relaxation of a free sheet in VASP, on 9×9 k-points (3 atoms): 398 s on 16 vCPUs (AMD EPYC).", "r²SCAN and HSE06 bands of a free sheet in VASP, on 12×12 k-points (3 atoms): 125 s on 16 vCPUs (Intel Xeon).", "r²SCAN bands of a free sheet with spin–orbit coupling in VASP, on 24×24 k-points (3 atoms): 272 s on 16 vCPUs (AMD EPYC).", "r²SCAN+rVV10 relaxation of a free sheet in VASP, on 5×5 k-points (12 atoms): 1,054 s on 16 vCPUs (AMD EPYC).", "r²SCAN and HSE06 bands of a free sheet in VASP, on 6×6 k-points (12 atoms): 244 s on 60 vCPUs (AMD EPYC).", "r²SCAN bands of a free sheet with spin–orbit coupling in VASP, on 6×6 k-points (12 atoms): 216 s on 60 vCPUs (AMD EPYC).", "r²SCAN+rVV10 search for the stack's spacing in VASP, on 2×2 k-points (87 atoms): 2,075 s on 60 vCPUs (AMD EPYC).", "r²SCAN+rVV10 relaxation of the stack in VASP, on 2×2 k-points (87 atoms): 1,618 s on 60 vCPUs (AMD EPYC).", "r²SCAN+rVV10 energy and dipole of the stack in VASP, on 2×2 k-points (87 atoms): 1,352 s on 60 vCPUs (AMD EPYC).", "r²SCAN+rVV10 energy and dipole of the stack's lower sheet in VASP, on 2×2 k-points (39 atoms): 444 s on 60 vCPUs (AMD EPYC).", "r²SCAN+rVV10 energy and dipole of the stack's upper sheet in VASP, on 2×2 k-points (48 atoms): 693 s on 60 vCPUs (AMD EPYC)."]}